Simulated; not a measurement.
{"property": "XPS core-level shifts at a defect", "host": "bulk 2H-WSe₂", "formula": "WSe2", "space_group": "P6_3/mmc", "defect": "a vacancy of Se next to a vacancy of Se", "symbol": "v_Se–v_Se(0)", "charge": 0, "series": ["Core-level shifts of the host's atoms around native defects in bulk 2H-WSe₂"], "method": "Every value is calculated by DFT, and not measured, in the plane-wave PAW program VASP 6.6.1. The cell has 120 sites, on the measured lattice (Schutte et al., Journal of Solid State Chemistry, 1987, doi:10.1016/0022-4596(87)90057-0), with one mean-value k-point, a cutoff of 320 eV and the PAW files Se_GW and W_sv. The start is the lowest state of this charge in an earlier search of many sites, shapes and spins, in r²SCAN and HSE06. Its relaxation is in the meta-GGA r²SCAN, as a closed shell. That state's bonds, charges and core levels are used to choose at most three atoms, within 5.5 Å of the defect. On that structure, r²SCAN, the screened hybrid HSE06 and the GGA PBEsol give each one's binding energy as the difference of two total energies (ΔSCF), without and with a whole core hole. Its electron leaves the cell, the valence electrons relax, and the atoms and the other core electrons are held. The hole has no spin, and there is no spin–orbit coupling. Such an energy holds a constant of the PAW file, so only its shift is given, from a reference in the same supercell. Our own code aligns each cell with the perfect one by its far atoms' core levels, and takes out the potential of a charged defect's images, as Kumagai and Oba's point charges (Phys. Rev. B 89, 195205) in the crystal's calculated static permittivity. Bader charges are from critic2, with the smooth valence density summed in the whole density's basins, so they can differ from all-electron ones. The warm-ups start from neutral atoms' density, which in a charged cell draws a harmless warning from VASP's mixer (BRMIX).", "definitions": "A positive shift is to a higher binding energy. It's that between two peaks of one sample, with one Fermi level, in the limit of few defects. A defect that moves the Fermi level also moves all the peaks together, which isn't counted. A charged defect's own potential is counted, with no screening by free carriers or by a nearby defect of the other sign. The initial-state part is from the Kohn–Sham core level in the ground state, and the screening part is the rest, which is negative where the electrons screen the hole better than at the reference. The final state is the one that an SCF with a closed shell reached, and there are no satellites, widths or intensities. Few atoms lie beside a dilute defect, so a shift doesn't show that its peak could be seen. A small v is a vacancy.", "lab_check": "This method missed its lab check, whose mark was a mean miss of 25%. On 36 shifts of a host's atom with one or two known bonds changed, r²SCAN's mean miss was 0.63 eV, or 56% of the measured shifts' mean size (59% in HSE06 and 52% in PBEsol). Of the 34 that were measured at 0.3 eV or more, it gave 33 the right sign and 1 almost no shift, but it gave the smaller shift of Si–H in silicon the wrong sign. All are lines of O, C, Si, Ge or As, so no metal's line was checked, and none was measured at a lone defect in a bulk crystal. They are of the same bond at a surface, at an interface or in a film, where its strain, screening and charge differ. Our shift was too large in 13 of the 14 where our defect was charged (mostly O–H), and too small in 15 of the 22 where it was neutral. On 6 shifts between two forms of a guest, mostly in heavily doped or implanted samples, r²SCAN's mean miss was 2.55 eV (89%), with every sign right. Most of that miss is from two shifts in SiO₂ between forms of opposite charge, which it made about 2.5 times too large.", "known_error": "In our tests in r²SCAN, a cell about twice as large moved 35 shifts at 16 charged defects by a mean 0.02 eV (1.5% of their mean size) and at most 0.08, and 12 shifts at 6 neutral ones by a mean 0.04 eV (6%) and at most 0.15, at a deep defect in silicon. A cutoff of 600 eV with harder PAW files for the light elements moved 20 shifts by a mean 0.01 eV (0.7%). Like atoms' core levels in the perfect cells differ by up to 0.04 eV, and mostly by under 0.01, so a shift of under 0.1 eV means little. Searching 61 defects again, with three times the random moves, found a lower state at 7 of their 183 stable charges (4%).", "notes": ["Any electrons in the empty site are counted in its neighbours' Bader charges, and can be shared out unevenly among like atoms, so only their sum is reliable."], "lines": [{"line": "W 4f", "atom": "W1", "which": "the W whose bonds the defect changes most, or one of several such, which is on or near a site of its own, 2.3 Å from the nearest part of the defect", "neighbours_in_r²SCAN": "4 Se at 2.53 to 2.54 Å and 2 W at 2.80 Å", "Bader_charge_in_r²SCAN_e": 0.75, "against": "the line of W in the perfect crystal", "shift_eV": {"r²SCAN": -0.01, "HSE06": 0.01, "PBEsol": -0.03}, "agreement_between_methods": "The three methods agree that it's within 0.1 eV of zero. They span 0.04 eV.", "parts_in_r²SCAN_eV": {"initial_state": 0.01, "screening": -0.02}, "alignment_and_images_included_in_r²SCAN_eV": -0.16, "reference_sites_in_r²SCAN": [{"neighbours": "6 Se at 2.52 Å", "Bader_charge_e": 1.08}]}, {"line": "Se 3d", "atom": "Se11", "which": "of the Se at and around the defect, the one with the largest initial-state shift, which is on or near a site of its own, 3.2 Å from the nearest part of the defect", "neighbours_in_r²SCAN": "3 W at 2.51 to 2.56 Å", "Bader_charge_in_r²SCAN_e": -0.54, "against": "the line of Se in the perfect crystal", "shift_eV": {"r²SCAN": 0.08, "HSE06": 0.08, "PBEsol": 0.07}, "agreement_between_methods": "The three methods agree that it's within 0.1 eV of zero. They span 0.01 eV.", "parts_in_r²SCAN_eV": {"initial_state": 0.11, "screening": -0.03}, "alignment_and_images_included_in_r²SCAN_eV": -0.16, "reference_sites_in_r²SCAN": [{"neighbours": "3 W at 2.52 Å", "Bader_charge_e": -0.54}]}], "structure_in_r²SCAN": {"shape": "A 3-fold site of Se is empty. A 3-fold site of Se is empty. The two empty sites are 3.33 Å apart.", "largest_force_eV_per_Å": 0.02, "triplet_above_the_closed_shell_at_this_structure_and_k_point_eV": 1.03, "nearest_and_most_shifted_atoms": {"columns": "atom, x, y and z (Å from the defect's middle), Bader charge (e), and initial-state shift (eV; Se 3d and W 4f) from its own site in the perfect crystal, or for one of the defect's own atoms from its reference", "rows": ["W1 -1.389 -0.806 0.001 +0.75 +0.01", "W2 0.004 1.619 0.000 +0.75 +0.02", "W3 1.406 -0.810 0.000 +0.76 +0.02", "Se4 -3.140 -0.015 1.655 -0.54 +0.10", "Se5 -3.140 -0.015 -1.654 -0.54 +0.11", "Se6 -1.579 -2.716 -1.654 -0.54 +0.11", "Se7 -1.579 -2.717 1.655 -0.54 +0.11", "Se8 1.563 2.734 1.656 -0.54 +0.11", "Se9 1.563 2.734 -1.656 -0.54 +0.11", "Se10 3.152 -0.017 -1.655 -0.54 +0.11", "Se11 3.154 -0.017 1.655 -0.54 +0.11", "Se12 -1.557 2.744 1.653 -0.54 +0.11", "Se13 -1.558 2.744 -1.653 -0.54 +0.10", "Se14 1.602 -2.725 -1.653 -0.54 +0.10", "Se15 1.603 -2.725 1.653 -0.54 +0.11", "Se16 1.631 -0.945 4.809 -0.54 -0.02"]}, "primitive_cell_Å": ["3.2820 0.0000 0.0000", "-1.6410 2.8423 0.0000", "0.0000 0.0000 12.9600"], "supercell_matrix": [[0, -4, 0], [1, 0, 1], [-5, -3, 0]], "nearest_image_Å": 13.1}, "run_times": ["r²SCAN relaxation in VASP, with core levels and a triplet's single point (118 atoms): 362 s on 16 vCPUs (Intel Xeon).", "r²SCAN relaxation of the perfect cell in VASP, with core levels (120 atoms): 341 s on 16 vCPUs (AMD EPYC).", "r²SCAN single point in VASP, and its Bader charges in critic2, 2 runs (118 to 120 atoms): 173 to 196 s each on 16 vCPUs (AMD EPYC, Intel Xeon).", "r²SCAN single points without a core hole and with each, in VASP, from a semilocal warm-up, 3 runs (118 to 120 atoms): 311 to 694 s each on 16 vCPUs (AMD EPYC).", "HSE06 single point without a core hole, in VASP, from a semilocal warm-up, 2 runs (118 to 120 atoms): 1,001 to 1,262 s each on 16 vCPUs (AMD EPYC).", "HSE06 single point with a core hole, in VASP, from a semilocal warm-up, 4 runs (118 to 120 atoms): 824 to 1,068 s each on 16 vCPUs (AMD EPYC, Intel Xeon).", "PBEsol single points without a core hole and with each, in VASP, from a semilocal warm-up, 3 runs (118 to 120 atoms): 219 to 323 s each on 16 vCPUs (AMD EPYC, Intel Xeon).", "PBEsol single point without a core hole, in VASP, from a semilocal warm-up (120 atoms): 109 s on 16 vCPUs (AMD EPYC)."]}